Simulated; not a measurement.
{"formula": "C16H6O10Ti2", "space_group": "I4_122", "property": "phonon spectrum", "method": {"name": "harmonic phonons by finite displacements in r²SCAN+rVV10", "program": "The DFT code for the forces and phonopy 4.13 for the interpolation, with our own scripts for the force constants and sums", "known_error": "In our tests of r²SCAN on insulators without moments, the highest optical frequency at Γ, without any longitudinal shift, was typically 1.3% from the measured one (91 crystals) and the entropy at 298 K 1.2% (62), with nine in ten within about 6 and 4%, but one soft polar mode was 30% too low."}, "notes": ["The force constants are from frozen waves at 2 distinct wavevectors, on a superlattice that is at least 11 Å across.", "The LO–TO splitting is from Born charges and ε∞ found by perturbation theory with r²SCAN.", "The sums over the modes are given whether or not the crystal survives to each temperature, and leave out anharmonicity and thermal expansion.", "An instability between the calculated wavevectors could be missed, as could a weak one to a uniform strain.", "The Debye temperature is that of a Debye spectrum with the same mean frequency, and can lie far from the usual one, which rests on the sound waves.", "A negative frequency is an imaginary one.", "Wavevectors q are in the reciprocal axes of the conventional cell. After ≡ comes the shortest equivalent one.", "The remaining notes are on the crystal's structure and ground state.", "The gap in r²SCAN+rVV10 is typically 20 to 30% too narrow, by our tests."], "caution": "Some of these results are doubtful; see the notes after them.", "values": {"has_imaginary_modes": null, "highest_frequency_cm-1": 3209, "optical_frequencies_at_gamma_cm-1": [45, 45, 62, 62, 63, 93, 99, 107, 114, 114, 130, 135, 135, 141, 142, 142, 154, 154, 154, 159, 159, 169, 170, 190, 195, 195, 203, 203, 212, 213, 215, 215, 224, 224, 245, 245, 246, 249, 258, 258, 259, 263, 263, 266, 266, 270, 289, 289, 295, 295, 312, 322, 340, 340, 350, 350, 360, 385, 385, 418, 418, 451, 460, 462, 466, 477, 477, 483, 486, 487, 492, 492, 494, 514, 525, 525, 536, 552, 552, 561, 575, 575, 597, 600, 604, 608, 622, 622, 661, 661, 667, 669, 694, 694, 707, 707, 712, 712, 713, 713, 764, 764, 765, 776, 778, 778, 779, 781, 781, 801, 803, 804, 805, 820, 827, 928, 928, 939, 939, 946, 946, 950, 950, 959, 959, 960, 961, 965, 965, 968, 968, 977, 978, 1012, 1013, 1021, 1021, 1118, 1118, 1134, 1134, 1143, 1143, 1183, 1184, 1215, 1216, 1279, 1279, 1286, 1286, 1328, 1332, 1364, 1364, 1379, 1379, 1393, 1393, 1399, 1399, 1402, 1404, 1433, 1433, 1457, 1457, 1473, 1474, 1477, 1477, 1490, 1494, 1532, 1532, 1532, 1536, 1546, 1595, 1595, 1609, 1621, 1621, 1630, 1630, 1632, 1638, 1638, 1643, 3186, 3186, 3186, 3186, 3193, 3193, 3193, 3193, 3206, 3206, 3209, 3209], "frequencies_at_zone_boundary_cm-1": {"q = (0, 0, 1) ≡ (1, 0, 0)": [16, 45, 63, 65, 65, 65, 66, 69, 81, 82, 103, 103, 111, 111, 116, 121, 128, 128, 135, 154, 158, 168, 168, 169, 175, 192, 192, 198, 200, 202, 202, 206, 206, 217, 230, 230, 234, 234, 235, 242, 242, 252, 263, 265, 265, 265, 268, 268, 281, 287, 289, 289, 301, 324, 324, 331, 342, 355, 355, 356, 377, 384, 414, 417, 452, 452, 464, 464, 477, 477, 479, 481, 483, 490, 500, 519, 519, 528, 528, 539, 558, 568, 568, 571, 574, 594, 594, 610, 610, 627, 627, 656, 663, 666, 666, 696, 704, 707, 709, 710, 714, 718, 725, 760, 760, 777, 777, 777, 777, 780, 780, 783, 803, 803, 804, 804, 823, 823, 928, 928, 939, 939, 946, 946, 950, 952, 959, 959, 961, 961, 962, 963, 968, 970, 978, 978, 1012, 1012, 1021, 1021, 1118, 1118, 1134, 1135, 1142, 1144, 1183, 1183, 1217, 1217, 1279, 1280, 1286, 1286, 1327, 1327, 1363, 1374, 1375, 1377, 1387, 1389, 1396, 1412, 1412, 1428, 1435, 1450, 1454, 1454, 1474, 1474, 1475, 1475, 1491, 1491, 1533, 1535, 1535, 1536, 1539, 1598, 1598, 1608, 1621, 1626, 1629, 1629, 1634, 1634, 1643, 1643, 3186, 3186, 3186, 3186, 3193, 3193, 3193, 3193, 3206, 3206, 3209, 3209]}, "dispersion_cm-1": {"(ζ, 0, 0)": {"ζ = 0": [0, 0, 0, 45, 45, 62, 62, 63, 93, 99, 107, 114, 115, 130, 135, 135, 141, 142, "…", 3193, 3193, 3193, 3193, 3206, 3207, 3209, 3209], "ζ = 1/2*": [33, 42, 43, 52, 52, 62, 75, 77, 84, 86, 101, 101, 118, 118, 122, 125, 127, "…", 3193, 3193, 3193, 3193, 3206, 3206, 3209, 3209], "ζ = 1": [16, 45, 63, 65, 65, 65, 66, 69, 81, 82, 103, 103, 111, 111, 116, 121, 128, 128, 135, "…", 3186, 3186, 3193, 3193, 3193, 3193, 3206, 3206, 3209, 3209]}, "(ζ, ζ, 0)": {"ζ = 0": [0, 0, 0, 45, 45, 62, 62, 63, 93, 99, 107, 114, 115, 130, 135, 135, 141, 142, "…", 3193, 3193, 3193, 3193, 3206, 3207, 3209, 3209], "ζ = 1/4*": [-29, 33, 41, 43, 52, 55, 71, 75, 84, 96, 96, 111, 117, 118, 127, "…", 3193, 3193, 3206, 3206, 3209, 3209], "ζ = 1/2": [25, 29, 45, 47, 54, 66, 71, 73, 83, 86, 100, 108, 110, 120, 123, "…", 3193, 3206, 3206, 3209, 3209]}, "(0, 0, ζ)": {"ζ = 0": [0, 0, 0, 45, 45, 62, 62, 63, 93, 99, 107, 114, 114, 130, 135, 135, 141, 142, 142, 154, 154, 155, "…", 3193, 3193, 3193, 3193, 3206, 3207, 3209, 3209], "ζ = 1/2*": [18, 33, 36, 55, 67, 67, 73, 77, 77, 94, 95, 98, 112, 115, 125, "…", 3193, 3206, 3206, 3209, 3209], "ζ = 1": [16, 45, 63, 65, 65, 65, 66, 69, 81, 82, 103, 103, 111, 111, 116, 121, 128, 128, 135, "…", 3186, 3186, 3193, 3193, 3193, 3193, 3206, 3206, 3209, 3209]}}, "density_of_states": {"bin_width_cm-1": 200, "percent_of_modes": [14, 16, 12, 13, 12, 6, 7, 9, 5, 0, 0, 0, 0, 0, 0, 4, 2]}, "mean_frequency_cm-1": 888, "mean_frequency_by_element_cm-1": {"Ti": 323, "H": 1662, "C": 908, "O": 502}, "debye_temperature_of_the_mean_frequency_K": 1703, "widest_gap_cm-1": 1537, "branch_groups": [{"branches": 60, "range_cm-1": [0, 360], "kinetic_energy_percent": {"O": 49, "C": 34, "Ti": 14}}, {"branches": 2, "range_cm-1": [377, 391], "kinetic_energy_percent": {"C": 49, "O": 37}}, {"branches": 2, "range_cm-1": [414, 428], "kinetic_energy_percent": {"O": 47, "C": 42}}, {"branches": 48, "range_cm-1": [451, 790], "kinetic_energy_percent": {"C": 46, "O": 40}}, {"branches": 4, "range_cm-1": [801, 805], "kinetic_energy_percent": {"C": 81, "O": 14}}, {"branches": 2, "range_cm-1": [820, 830], "kinetic_energy_percent": {"O": 52, "C": 47}}, {"branches": 2, "range_cm-1": [928, 928], "kinetic_energy_percent": {"H": 59, "C": 39}}, {"branches": 6, "range_cm-1": [939, 952], "kinetic_energy_percent": {"H": 50, "C": 43}}, {"branches": 10, "range_cm-1": [958, 978], "kinetic_energy_percent": {"C": 49, "H": 36, "O": 14}}, {"branches": 4, "range_cm-1": [1012, 1021], "kinetic_energy_percent": {"C": 91}}, {"branches": 2, "range_cm-1": [1118, 1119], "kinetic_energy_percent": {"H": 62, "C": 38}}, {"branches": 4, "range_cm-1": [1134, 1144], "kinetic_energy_percent": {"H": 65, "C": 26}}, {"branches": 2, "range_cm-1": [1183, 1184], "kinetic_energy_percent": {"H": 56, "C": 34, "O": 11}}, {"branches": 2, "range_cm-1": [1215, 1220], "kinetic_energy_percent": {"C": 70, "O": 24}}, {"branches": 4, "range_cm-1": [1279, 1286], "kinetic_energy_percent": {"H": 78, "C": 21}}, {"branches": 2, "range_cm-1": [1325, 1332], "kinetic_energy_percent": {"C": 69, "O": 17, "H": 14}}, {"branches": 4, "range_cm-1": [1362, 1380], "kinetic_energy_percent": {"C": 84}}, {"branches": 10, "range_cm-1": [1387, 1459], "kinetic_energy_percent": {"C": 75, "O": 19}}, {"branches": 6, "range_cm-1": [1473, 1494], "kinetic_energy_percent": {"C": 81, "H": 13}}, {"branches": 8, "range_cm-1": [1530, 1610], "kinetic_energy_percent": {"C": 74, "O": 24}}, {"branches": 8, "range_cm-1": [1619, 1648], "kinetic_energy_percent": {"C": 90}}, {"branches": 4, "range_cm-1": [3185, 3186], "kinetic_energy_percent": {"H": 92}}, {"branches": 4, "range_cm-1": [3193, 3193], "kinetic_energy_percent": {"H": 92}}, {"branches": 4, "range_cm-1": [3206, 3209], "kinetic_energy_percent": {"H": 92}}], "zero_point_energy_meV_per_atom": 165.1, "vibrational_free_energy_meV_per_atom": {"50 K": 165, "100 K": 164, "200 K": 159, "298 K": 149, "600 K": 98, "1000 K": -11}, "vibrational_entropy_J_per_K_mol_atoms": {"50 K": 1.1, "100 K": 3.0, "200 K": 7.2, "298 K": 11.0, "600 K": 21.1, "1000 K": 31.0}, "isochoric_heat_capacity_J_per_K_mol_atoms": {"50 K": 1.7, "100 K": 4.2, "200 K": 8.1, "298 K": 11.2, "600 K": 17.5, "1000 K": 21.1}, "isochoric_specific_heat_at_298_K_J_per_g_K": 0.84, "mean_on_site_force_constant_N_per_m": {"Ti": 396, "H": 230, "C": 804, "O": 383}, "rms_displacement_along_one_axis_at_298_K_Å": null, "rms_displacement_along_one_axis_at_0_K_Å": null, "rms_displacement_by_axis_at_298_K_Å": null}, "structure": {"cell": {"a": 15.1, "c": 11.96}, "sites": [["Ti", "8e", 0.1974, 0.8026, 0], ["H", "8c", 0, 0, 0.113], ["H", "16g", 0.0689, 0.6246, 0.8282], ["C", "8c", 0, 0, 0.2034], ["C", "8c", 0, 0, 0.4385], ["C", "16g", 0.0391, 0.569, 0.8711], ["C", "16g", 0.0409, 0.5679, 0.9875], ["C", "16g", 0.0897, 0.6392, 0.0467], ["O", "8f", 0.7569, 0.25, 0.125], ["O", "16g", 0.1025, 0.7108, 0.9933], ["O", "16g", 0.1163, 0.6237, 0.1441]], "relaxed_in": "r²SCAN+rVV10", "starting_structure": "a measured one from the Crystallography Open Database"}, "ground_state": {"method": "r²SCAN+rVV10", "program": "dft", "energy_above_hull_meV_per_atom": 183, "magnetic_order": "none"}, "notes_on_the_results": {"notes": ["No mode is imaginary at the wavevectors that were calculated. Between them the interpolation dips to 38i cm⁻¹ in a few modes, which is probably its own error. Calculated directly at q = (1/2, 1/2, 0), where it gave 38i, the lowest mode is 25 cm⁻¹.", "The mode of 16 cm⁻¹ at the zone-boundary point q = (0, 0, 1) ≡ (1, 0, 0) is within the calculation's noise of zero, and so might be imaginary.", "The optical frequencies at Γ are without the shift of the longitudinal modes, which takes none above the highest.", "The zone's boundary is listed only where a wave doubles the cell. The softest mode there has 72% of its kinetic energy on C and 23% on O, and moves the atoms mostly perpendicular to c.", "The displacements are unsettled and may be far off, and the sums at 50 to 200 K are less sure than the rest, since they rest on the longest waves, which the interpolation makes too soft.", "The dispersion's lines are in the reciprocal axes of the conventional cell, and run from Γ up to the wave that doubles the primitive cell. A point with * is interpolated, which is least sure for the lowest branches, and can make a real mode imaginary. At ζ = 0 the longitudinal modes have their shift for that direction. Here the interpolation may well make the lowest modes too soft. Only the lowest and the highest modes are listed, and … stands for the rest."]}, "run_times": {"this_property": ["r²SCAN+rVV10 single point, 138 runs: from 12 s (68 atoms, 16 k-points) to 4.1 min (136 atoms, 12 k-points) on 16 vCPUs, summing to 2.8 h.", "r²SCAN DFPT permittivity and Born charges with their ground state (68 atoms, 3×3×3 k-mesh, further k-points of its own for the field's response): 79 s on 16 vCPUs (Intel Xeon).", "phonopy, phonon spectrum and thermal properties from given force constants (68 atoms): 52 s on 4 vCPUs (Intel Xeon).", "phonopy, phonon density of states from given force constants (68 atoms): 6 s on 4 vCPUs (Intel Xeon).", "phonopy, phonon dispersion from given force constants (68 atoms): 6 s on 4 vCPUs (Intel Xeon).", "Together these used 45 vCPU-hours."]}}